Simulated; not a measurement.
{"formula": "K3Ce3PaSe8", "space_group": "R-3m", "property": "relaxed structure and formation energy", "method": {"name": "r²SCAN+rVV10", "program": "dft", "known_error": "On compounds of Pa to Cm in our tests, with or without rVV10, it missed over 50 measured formation enthalpies by 0.07 to 0.08 eV per atom and 147 volumes by 2.2% on average. Its competing phases and elements may have used any of our builds. Put on one zero, their energies agreed within 0.13 meV per atom in nine of ten, but about one magnetic run in fifty ended in another state."}, "notes": ["A learned potential took the relaxation's first steps, and DFT finished it. No distortion of lower symmetry was looked for, except any that an order of spins or orbitals brings, so the crystal may be unstable against one.", "The values with spin–orbit coupling rest on a further run, with no atom moved and the spins started along c. All the others leave it out. With Pa to Cm we haven't tested the coupling's effect on the formation energy against measurement, and it can differ much between functionals and between programs.", "The hull is built from a list of measured and predicted phases of these elements, in the same method. Most of those were relaxed by a learned potential and then loosely by DFT, which in a few left the potential's cell as it was.", "In our tests the cohesive energies of Th to Cm missed by up to 1 eV per atom.", "A label such as Se1 counts that element's sites, in the structure's order.", "The formation energy is relative to bcc K, fcc Ce, tetragonal Pa and trigonal Se.", "Our list of phases has no other structure of this formula, so none was compared.", "Few compounds of Pa have been made, so a missing competing phase is likelier than usual.", "r²SCAN leaves the 4f electron of trivalent Ce at the Fermi level, which can make an insulator a metal. A partly filled 4f shell has several states in r²SCAN, and a calculation can end in one that is up to 0.1 eV per atom above the lowest.", "A partly filled 5f shell has several states in r²SCAN, and a calculation can end in one that is up to 0.1 eV per atom above the lowest, with another gap and another ranking of the magnetic orders.", "The moments on protactinium are the spins alone, without the orbital moment, which opposes the spin and is usually as large or larger. The real moments on protactinium, and their order, may be quite different, or they may vanish.", "Protactinium has no stable isotope, so this crystal is radioactive.", "With spin–orbit coupling a gap in r²SCAN+rVV10 is usually too narrow, so it needn't be nearer the real one than the gap without.", "r²SCAN+rVV10 can choose the wrong magnetic order, or give one to a crystal that really has none.", "The moment on Ce is the spin alone, without the orbital moment, which opposes the spin and is usually larger."], "caution": "Some of these results are doubtful; see the notes after them.", "structure": {"cell": {"a": 8.661, "c": 22.787}, "sites": [["K", "9d", 0.5, 0, 0.5], ["Ce", "9e", 0.5, 0, 0], ["Pa", "3a", 0, 0, 0], ["Se", "6c", 0, 0, 0.2623], ["Se", "18h", 0.161, 0.839, 0.0689]], "relaxed_in": "r²SCAN+rVV10", "before_relaxation": {"source": "a calculated one from the Alexandria database", "space_group": "R-3m", "cell": {"a": 8.654, "c": 23.362}, "sites": [["K", "9d", 0.5, 0, 0.5], ["Ce", "9e", 0.5, 0, 0], ["Pa", "3a", 0, 0, 0], ["Se", "6c", 0, 0, 0.2635], ["Se", "18h", 0.1603, 0.8397, 0.0672]]}}, "values": {"formation_energy_eV_per_atom": -1.934, "energy_above_hull_meV_per_atom": 23, "cohesive_energy_eV_per_atom": 4.89, "band_gap_eV": 0.69, "gap_is_direct": true, "least_direct_gap_eV": 0.69, "density_g_per_cm3": 4.71, "volume_Å3_per_atom": 32.9, "magnetic_order": "ferromagnetic", "kind_of_order_is_decided_in_this_method": false, "net_moment_μB_per_formula_unit": 4.0, "formation_energy_with_spin_orbit_eV_per_atom": -1.932, "band_gap_with_spin_orbit_eV": 0.53, "dimensions_of_bonding": 3, "is_polar": false, "nearest_neighbours_Å": {"Pa–Se": 2.88, "Ce–Se": 2.98, "K–Se": 3.32}, "neighbours": {"K": "6 Se at 3.32 Å [KSe₆ octahedron, angles 78 to 102°]", "Ce": "6 Se (2 at 2.98 and 4 at 2.99 Å) [CeSe₆ octahedron, angles 83 to 97°]", "Pa": "6 Se at 2.88 Å [PaSe₆ octahedron, angles 87 to 93°]", "Se1": "3 Ce at 2.98 Å and 3 K at 3.32 Å", "Se2": "1 Pa at 2.88 Å, 2 Ce at 2.99 Å and 2 K at 3.32 Å"}, "lowest_mixture_of_other_formulas": [{"formula": "KCeSe2", "space_group": "R-3m", "share_of_atoms": 0.533, "formation_energy_eV_per_atom": -2.028, "structure_is_by_analogy": true}, {"formula": "Ce2PaSe5", "space_group": "Pnma", "share_of_atoms": 0.267, "formation_energy_eV_per_atom": -2.037, "structure_is_by_analogy": true}, {"formula": "K2PaSe3", "space_group": "C2/m", "share_of_atoms": 0.2, "formation_energy_eV_per_atom": -1.662, "structure_is_from": "Alexandria"}], "energy_above_that_mixture_meV_per_atom": 23}, "notes_on_the_results": {"notes": ["The lowest orders that were compared lie within 1 meV per magnetic atom of each other, so in this method the crystal would order only below about 10 K, if at all, unless other pairs of spins couple more strongly.", "Through its 6 Se, Ce shares edges with 4 Ce and 2 Pa. Through its 6 Se, Pa shares edges with 6 Ce. That count leaves out K.", "The magnetic order is undecided, since the lowest states are too close to rank with confidence.", "The band gap is direct, at Γ. Both edges of the gap belong to the majority spin. The conduction bands are as low at a point near k = (0.25, 0.25, 0), to within 0.01 eV. r²SCAN puts the filled 5f levels of protactinium too high and the empty ones too low, so the real gap may be much wider than r²SCAN's. Here k is in the reciprocal axes of the conventional cell.", "Spin–orbit coupling changes the gap by at most a third, and on average narrows the direct gaps by under a third of the least one, so the bands are taken not to be inverted by it."]}, "run_times": {"relaxation_and_ground_state": ["The learned potential PET-MAD, first guess at the structure, which DFT may not use (15 atoms): 16 s on 4 vCPUs (Intel Xeon).", "r²SCAN+rVV10 single point (15 atoms, 25 k-points, spin-polarised): 4.1 min on 4 vCPUs (Intel Xeon).", "r²SCAN+rVV10 single point, 12 runs (spin-polarised): from 44 s (15 atoms, 50 k-points, light settings) to 7.9 min (15 atoms, 98 k-points) on 16 vCPUs, summing to 28 min.", "r²SCAN+rVV10 relaxation (15 atoms, 50 k-points, spin-polarised, 6 steps): 88 s on 16 vCPUs (AMD EPYC).", "r²SCAN+rVV10 single point (15 atoms, 50 k-points, light settings): 17 s on 4 vCPUs (Intel Xeon).", "r²SCAN+rVV10 single point with band energies, 3 runs (15 atoms, spin-polarised): from 81 s (98 k-points, bands at 11 k-points) to 2.6 min (3×3×3 k-mesh, bands at 11 k-points) on 16 vCPUs (Intel Xeon), summing to 6.2 min.", "r²SCAN+rVV10+SOC single point with band energies, 2 runs (15 atoms, 3×3×3 k-mesh): 5.8 min (bands at 11 k-points) and 20 min (with a search for the band edges over many further k-points) on 16 vCPUs (Intel Xeon).", "Together these used 17 vCPU-hours."]}}